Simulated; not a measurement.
{"material": "Ia-3 Lu₂O₃(110) on Pm-3m NiAl(110)", "what": "A dielectric film's permittivity, and the inverse capacitance of its ideal interface, calculated in r²SCAN+rVV10", "check_against_measurements": "The interface capacitance from this method failed its check against measurements, so it is only an ideal, abrupt interface's and shouldn't be taken for a real device's. On six measured capacitors it did worse than guessing, being about 60 m²/F too low for two of amorphous Al₂O₃, for which sapphire stood in, and from 7 too low to 9 too high for the others. The permittivities were far better than guessing, but also missed the bars that were set beforehand: the static one through a few crystals with soft modes, and the electronic one narrowly.", "cell": {"method": "Both lattices are from r²SCAN+rVV10 in VASP, and the electrode is strained to fit the film. This is the pair's smallest fit, whose faces needn't be those that would grow. The learned potential PET-MAD, with D3's dispersion, relaxed 32 placings and chose the endings and how the two lie. r²SCAN+rVV10 in our DFT code then relaxed the stack to 0.01 eV/Å, within any symmetry that it nearly had, and with the electrode's last 3 Å held where that potential left it. The DFT runs have no spin. It wasn't searched for unstable modes, and nothing tests whether the two would react.", "film": {"bulk_lattice_lengths_A": [10.239, 10.239, 10.239], "atoms": 140, "thickness_between_outer_atoms_A": 24.5, "plane_at_the_interface_before_relaxing": "4 Lu and 6 O"}, "electrode": {"bulk_lattice_lengths_A": [2.857, 2.857, 2.857], "atoms": 60, "thickness_between_outer_atoms_A": 8.4, "plane_at_the_interface_before_relaxing": "6 Ni and 6 Al", "strain_in_the_plane": "+3.5% and +3.5%"}, "shortest_distance_across": "1.84 Å, from the electrode's Al to the film's O"}, "definitions": "The permittivity is along the film's normal. For a film of thickness t, 1/C per area is t/(ε ε₀) plus this one interface's inverse capacitance, and a capacitor's other interface adds its own. t counts from where the film would begin if all its atoms had the density of its middle, and each Å by which that plane is moved into the film adds 11.29/ε m²/F. A negative value only means that the film acts thinner than t. The added oxide thickness is the same quantity in Å of SiO₂. The electrode's imperfect screening is included. A small part of that, the Fermi level's rise within its bands, was worked out from its levels outside the program. Here t counts from 0.97 Å above the electrode's highest atom. Our DFT code's own output counts t from the input's dielectric_boundary, midway between the two sides, and lacks that small part, so it prints another value.", "with_relaxed_ions": {"method": "r²SCAN+rVV10, on 3×3 k-points with 0.15 eV of Gaussian smearing. A charged sheet over the film draws in 3×10¹² electrons per cm², and the values come from a straight line through the potential's change in the film. The ions relax in its field, at 0 K, with the film free along its normal and in shear but clamped in its plane. Constant forces cancel those that the first relaxation left.", "program": "Our DFT code (PAW, 500 eV)", "known_error": "The permittivity was a median of 4% from measurements at room temperature, on 39 crystals, but four of the five measured above 30 came out 18 to 110% too high. The inverse capacitance failed its check, and in trials on about 40 stacks a thicker film, a tighter relaxation or an electrode's finer k-mesh moved it by up to 0.8 m²/F, but for one that then fell into another structure.", "errors_from_the_lines_bend_and_any_leak_alone": {"permittivity": 0.05, "inverse_capacitance_m2_per_F": 0.05}, "static_permittivity": 12.4, "inverse_interface_capacitance_m2_per_F": 0.3, "added_oxide_thickness_A": 0.1}, "with_frozen_ions": {"method": "r²SCAN+rVV10, on 3×3 k-points with 0.15 eV of Gaussian smearing. A charged sheet over the film draws in 3×10¹² electrons per cm², and the values come from a straight line through the potential's change in the film. The ions are frozen.", "program": "Our DFT code (PAW, 500 eV)", "known_error": "The permittivity was 5% too high on average, against 36 measured crystals. This inverse capacitance wasn't compared with measurements. A k-mesh twice as fine moved it by up to 0.3 m²/F on ten electrodes. VASP repeated it within 0.5 on five of the six stacks that had a value in both codes.", "errors_from_the_lines_bend_and_any_leak_alone": {"permittivity": 0.001, "inverse_capacitance_m2_per_F": 0.01}, "electronic_permittivity": 3.93, "inverse_interface_capacitance_m2_per_F": 0.5, "added_oxide_thickness_A": 0.2}, "bulk_crystal": {"method": "The dielectric response of the film's bulk crystal in r²SCAN+rVV10, along the film's normal, at 0 K and in a fixed cell", "program": "our DFT code", "known_error": "Against measurements, the electronic value was 5% too high on average (41 crystals). The static one was a median of 5% off (43), but up to 60% too high where a mode is soft, and over three times too high in rutile.", "pressure_at_this_lattice_GPa": 4.4, "static_permittivity": 11.8, "electronic_permittivity": 3.94}, "structure": {"about": "As relaxed above. The first 140 atoms are the film's.", "cell_in_the_plane_A": [[8.868, 0.0], [-2.956, 8.36]], "symbols": "O Lu O O Lu Lu O O Lu O Lu O O O Lu Lu O O O Lu O Lu O O Lu Lu O O Lu O Lu O O O Lu Lu O O O Lu O Lu O O Lu Lu O O Lu O Lu O O O Lu Lu O O O Lu O Lu O O Lu Lu O O Lu O Lu O O O Lu Lu O O O Lu O Lu O O Lu Lu O O Lu O Lu O O O Lu Lu O O O Lu O Lu O O Lu Lu O O Lu O Lu O O O Lu Lu O O O Lu O Lu O O Lu Lu O O Lu O Lu O O O Lu Lu O O O Lu Ni Al Ni Al Ni Al Ni Al Ni Al Ni Al Ni Al Ni Al Ni Al Ni Al Ni Al Ni Al Ni Al Ni Al Ni Al Ni Al Ni Al Ni Al Ni Al Ni Al Ni Al Ni Al Ni Al Ni Al Ni Al Ni Al Ni Al Ni Al Ni Al Ni Al", "positions_A": "3.79 8.38 40.50; 7.14 4.47 40.28; -2.20 6.54 40.42; 3.48 1.61 40.28; 4.44 6.40 40.10; 1.50 2.20 40.05; -0.60 2.64 40.23; 2.29 6.12 39.90; 1.75 8.28 39.91; 5.15 4.26 39.86; 7.58 1.06 38.80; 2.12 3.48 38.55; -0.85 5.01 38.49; 0.95 0.94 38.50; -1.66 7.14 38.40; 4.25 2.92 38.48; 0.45 7.53 38.25; 4.95 7.24 38.22; 5.47 1.11 38.25; 1.31 5.47 38.14; 5.19 4.16 36.89; 1.26 2.30 36.76; 7.87 2.11 36.81; 2.52 6.49 36.61; 4.44 0.08 36.53; 7.38 4.25 36.51; 3.40 2.02 36.49; -1.98 6.41 36.30; 4.64 6.22 36.30; 0.71 4.33 36.21; 4.61 3.07 34.98; 0.45 7.39 34.87; 0.98 1.31 34.86; 5.46 0.98 34.79; 7.58 1.40 34.72; 1.67 5.57 34.70; 4.93 7.62 34.62; 6.73 3.50 34.55; 3.79 5.03 34.54; -1.67 7.52 34.46; 0.82 4.25 33.19; 4.24 0.22 33.11; 3.66 2.42 33.11; 6.62 6.03 32.95; 1.47 2.16 32.86; 4.43 6.34 32.87; 2.25 6.66 32.78; 8.14 1.91 32.64; -1.30 4.11 32.62; 2.13 0.08 32.54; 1.66 5.17 31.28; 5.07 7.66 31.19; 5.07 0.83 31.18; 3.92 5.07 31.11; 4.23 2.93 31.03; -1.67 7.12 31.03; 6.35 3.36 30.94; 1.96 3.02 30.87; -0.46 5.30 30.86; 7.19 1.26 30.78; -0.72 8.36 29.52; 4.23 6.47 29.44; 1.96 6.28 29.43; -0.46 2.30 29.28; 7.38 4.26 29.19; 4.43 0.08 29.19; 6.35 6.21 29.10; 3.93 2.23 28.96; 1.67 2.04 28.94; 6.61 0.16 28.86; -1.29 7.25 27.60; 6.36 3.21 27.51; 3.93 5.49 27.51; -0.46 5.15 27.43; 1.67 5.58 27.35; 7.57 1.39 27.35; 1.97 3.44 27.27; 0.83 7.69 27.20; 0.82 0.85 27.19; 4.23 3.35 27.11; 3.77 8.44 25.84; 7.19 4.40 25.75; -2.25 6.60 25.75; 3.65 1.85 25.60; 4.42 6.35 25.52; 1.47 2.17 25.51; -0.71 2.49 25.42; 2.23 6.10 25.28; 1.65 8.30 25.28; 5.08 4.26 25.19; 7.57 1.00 23.92; 2.11 3.48 23.84; -0.86 5.00 23.81; 0.96 0.90 23.75; -1.70 7.11 23.67; 4.23 2.95 23.67; 0.43 7.54 23.62; 4.91 7.21 23.53; 5.44 1.13 23.52; 1.27 5.44 23.43; 5.21 4.18 22.16; 1.27 2.29 22.08; 7.86 2.12 22.05; 2.49 6.49 21.94; 4.41 0.08 21.87; -1.48 4.27 21.79; 3.39 2.04 21.76; -1.99 6.42 21.59; 4.62 6.23 21.60; 0.70 4.33 21.50; 4.62 3.09 20.24; 0.43 7.37 20.20; 0.97 1.30 20.15; 5.46 0.98 20.16; 7.56 1.43 19.99; 1.67 5.57 20.01; 4.95 7.63 19.91; 6.76 3.55 19.74; 3.78 5.05 19.89; -1.68 7.53 19.75; 0.82 4.28 18.42; 4.25 0.20 18.49; 3.58 2.36 18.51; 6.66 6.06 18.15; 1.47 2.17 18.18; 4.44 6.33 18.16; 2.28 6.68 18.13; 8.16 1.96 17.91; -1.28 4.15 17.75; -0.85 8.44 17.77; 1.86 5.15 16.65; 4.98 7.49 16.27; 5.36 1.01 16.92; 3.94 4.76 16.90; 4.22 2.77 16.39; -1.68 7.14 16.32; 6.36 3.49 15.97; 1.94 2.91 16.15; -0.21 5.51 16.00; 7.24 1.21 16.21; 4.05 2.02 6.12; -0.38 8.29 6.00; 2.08 1.33 8.04; 4.55 0.63 7.99; 4.05 2.07 10.02; -0.35 8.31 9.98; 2.11 1.45 11.92; 4.54 0.55 11.90; 4.13 2.09 13.69; 2.65 0.03 13.83; 0.11 0.63 6.12; 4.55 6.90 6.00; 4.05 8.29 8.04; -2.35 7.60 7.99; 0.13 0.65 9.90; 4.59 6.86 9.95; 4.15 8.04 11.93; -2.29 7.70 11.82; 0.15 0.65 13.78; 4.57 6.95 14.43; 2.08 7.60 6.12; 0.61 5.51 6.00; 0.11 6.90 8.04; 2.57 6.20 7.99; 2.11 7.54 9.97; 0.62 5.46 10.02; 0.12 6.83 11.96; 2.56 6.16 11.96; 2.13 7.47 13.85; 0.33 5.55 14.16; -1.86 6.20 6.12; 5.53 4.11 6.00; 5.04 5.51 8.04; -1.37 4.81 7.99; -1.79 6.17 10.01; 5.52 4.16 9.99; 5.07 5.55 12.03; -1.33 4.77 12.05; -1.99 6.43 13.68; 5.84 4.09 14.22; 3.07 4.81 6.12; 1.59 2.72 6.00; 1.10 4.11 8.04; 3.56 3.41 7.99; 3.07 4.82 9.96; 1.58 2.77 9.99; 1.10 4.08 12.14; 3.55 3.53 11.99; 3.07 4.94 13.92; 1.68 2.66 14.34; -0.87 3.42 6.12; 6.52 1.33 6.00; 6.02 2.72 8.04; -0.38 2.02 7.99; -0.93 3.43 9.98; 6.50 1.30 10.04; 5.98 2.89 11.93; -0.36 1.98 11.84; -0.73 3.09 13.78; 6.48 1.24 13.52"}, "run_times": ["structure search with the learned potential PET-MAD and D3 (200 atoms): 315 s on 16 vCPUs (AMD EPYC).", "r²SCAN+rVV10 relaxation of the stack in our DFT code (200 atoms): 603 s on 32 vCPUs (AMD EPYC).", "r²SCAN+rVV10 gating of the stack with frozen ions in our DFT code (200 atoms): 1,091 s on 32 vCPUs (AMD EPYC).", "r²SCAN+rVV10 gating of the stack with relaxed ions in our DFT code (200 atoms): 2,381 s on 60 vCPUs (AMD EPYC).", "r²SCAN+rVV10 dielectric response of the bulk crystal in our DFT code (40 atoms): 186 s on 32 vCPUs (AMD EPYC)."]}